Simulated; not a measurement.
{"formula": "MgNi5B2", "space_group": "Immm", "property": "orbital make-up of the electronic states", "method": {"name": "r²SCAN, with Löwdin's projections of the states", "program": "our DFT code", "known_error": "In our tests on 61 crystals, our DFT code and VASP agreed within 0.05 eV on a centre and 1 point on a share nine times in ten, but another choice of orbitals often changes a share by 10 to 60% of itself, and typically moves a centre by 0.1 eV, or by 0.3 for an early metal's d and 0.7 for a metal's p."}, "notes": ["Our DFT code projects the states on free atoms' orbitals, made orthogonal by Löwdin's method, and our own script averages over energy, so counts and shares are approximate.", "A shell's centre is the mean energy of the middle 80% of its filled states, over all its element's atoms, and its marks are the means around their 10% and 90% points. Its count includes its share of the bonds, so a formally empty shell has one too.", "Energies are from the Fermi level, and states are counted down to −12 eV, or −17 for B 2p. A shell may have gaps between its marks, so its centre is a mean and needn't be a level. Weight in a distant band can pull a mark far out, and the centre too.", "Densities of states are of both spins, and are converged to about 5%, except beside narrow peaks and in dips. Those at the Fermi level are averaged over about 0.1 eV, so beside a steep edge they take in its tail.", "The rest of the states lies in shells that aren't named, such as most elements' outer s, or in no orbital, as between the atoms. Most metals' empty p shells aren't projected on, so their neighbours' counts and shares take in part of that weight."], "structure": {"cell": {"a": 3.276, "b": 5.774, "c": 8.761}, "sites": [["Mg", "2a", 0, 0, 0], ["Ni", "2d", 0.5, 0, 0.5], ["Ni", "8l", 0, 0.2055, 0.3468], ["B", "4j", 0.5, 0, 0.2736]], "relaxed_in": "r²SCAN", "starting_structure": "a calculated one from the Alexandria database"}, "values": {"filled_shells": {"Ni 3d": {"electrons_per_atom": 8.8, "centre_eV": -2.22, "lower_mark_eV": -4.4, "upper_mark_eV": -0.8}, "B 2p": {"electrons_per_atom": 2.8, "centre_eV": -4.49, "lower_mark_eV": -6.5, "upper_mark_eV": -1.9}}, "states_at_the_fermi_level_per_eV_per_atom": 0.44, "mean_states_per_eV_per_atom_in_ranges_from_the_fermi_level": {"−1.5 to 0 eV": 1.37, "−0.3 to 0 eV": 0.44, "0 to 0.3 eV": 0.36, "0 to 1.5 eV": 0.35}, "shares_at_the_fermi_level_percent": {"Ni 3d": 73, "B 2p": 11, "the rest": 16}, "states_at_the_fermi_level_per_eV_per_atom_of_its_element": {"Ni 3d": 0.51, "B 2p": 0.19}}, "ground_state": {"method": "r²SCAN", "program": "our DFT code", "energy_above_hull_meV_per_atom": 86, "magnetic_order": "none"}, "notes_on_the_results": {"notes": ["Within 1.5 eV of the Fermi level the density of states, per eV and atom and averaged over about 0.1 eV, is highest (2.22) at −1.00 eV. It stays above half of that from −2.12 to −0.68 eV, which reaches beyond those 1.5 eV. Within 1.5 eV of the Fermi level it is lowest (0.25) at +1.30 eV."]}, "run_times": {"this_property": ["Our DFT code, r²SCAN single point with density of states (8 atoms, 12×12×12 k-mesh, 21×21×21 k-mesh for the density of states): 39 s on 16 vCPUs (AMD EPYC)."]}}